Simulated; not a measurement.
{"formula": "CrFeRh2", "space_group": "I-4m2", "property": "orbital make-up of the electronic states", "method": {"name": "r²SCAN, with Löwdin's projections of the states", "program": "our DFT code", "known_error": "In our tests on 61 crystals, our DFT code and VASP agreed within 0.05 eV on a centre and 1 point on a share nine times in ten, but another choice of orbitals often changes a share by 10 to 60% of itself, and typically moves a centre by 0.1 eV, or by 0.3 for an early metal's d and 0.7 for a metal's p."}, "notes": ["Our DFT code projects the states on free atoms' orbitals, made orthogonal by Löwdin's method, and our own script averages over energy, so counts and shares are approximate.", "A shell's centre is the mean energy of the middle 80% of its filled states, over all its element's atoms, and its marks are the means around their 10% and 90% points. Its count includes its share of the bonds, so a formally empty shell has one too.", "Energies are from the Fermi level, and states are counted down to −12 eV, or −17 for Cr 3d. A shell may have gaps between its marks, so its centre is a mean and needn't be a level. Weight in a distant band can pull a mark far out, and the centre too.", "Densities of states are of both spins, and are converged to about 5%, except beside narrow peaks and in dips. Those at the Fermi level are averaged over about 0.1 eV, so beside a steep edge they take in its tail.", "The rest of the states lies in shells that aren't named, such as most elements' outer s, or in no orbital, as between the atoms. Most metals' empty p shells aren't projected on, so their neighbours' counts and shares take in part of that weight.", "The remaining notes are on the crystal's structure and ground state.", "r²SCAN puts the magnetic metals Cr, Fe and Co too low in energy beside many of their compounds, so one that has been made can seem unstable, most of all where that element is among its competing phases.", "r²SCAN can give a metal moments that are too large, or that the real one lacks, and can choose the wrong order."], "caution": "The crystal's structure or ground state is in some doubt; see the notes after the results.", "values": {"filled_shells": {"Cr 3d": {"electrons_per_atom": 4.9, "centre_eV": -2.34, "lower_mark_eV": -4.7, "upper_mark_eV": -0.6}, "Fe 3d": {"electrons_per_atom": 6.5, "centre_eV": -3.4, "lower_mark_eV": -5.0, "upper_mark_eV": -0.9}, "Rh 4d": {"electrons_per_atom": 8.3, "centre_eV": -2.88, "lower_mark_eV": -5.0, "upper_mark_eV": -0.7}}, "states_at_the_fermi_level_per_eV_per_atom": 0.87, "mean_states_per_eV_per_atom_in_ranges_from_the_fermi_level": {"−1.5 to 0 eV": 1.21, "−0.3 to 0 eV": 0.85, "0 to 0.3 eV": 0.63, "0 to 1.5 eV": 0.88}, "shares_at_the_fermi_level_percent": {"Rh 4d": 44, "Cr 3d": 23, "Fe 3d": 14, "the rest": 20}, "states_at_the_fermi_level_per_eV_per_atom_of_its_element": {"Cr 3d": 0.79, "Fe 3d": 0.48, "Rh 4d": 0.76}}, "structure": {"cell": {"a": 3.742, "c": 7.697}, "sites": [["Cr", "2a", 0, 0, 0], ["Fe", "2c", 0, 0.5, 0.25], ["Rh", "2b", 0, 0, 0.5], ["Rh", "2d", 0, 0.5, 0.75]], "relaxed_in": "r²SCAN", "starting_structure": "a calculated one from the Alexandria database"}, "ground_state": {"method": "r²SCAN", "program": "our DFT code", "energy_above_hull_meV_per_atom": 75, "magnetic_order": "ferrimagnetic"}, "notes_on_the_results": {"notes": ["Within 1.5 eV of the Fermi level the density of states, per eV and atom and averaged over about 0.1 eV, is highest (1.59) at −0.60 eV. Within 1.5 eV of the Fermi level it is lowest (0.53) at +0.25 eV.", "The remaining notes are on the crystal's structure and ground state.", "Another structure of this formula, one from OQMD in space group I4/mmm, lies 60 meV per atom below the crystal."]}, "run_times": {"this_property": ["Our DFT code, r²SCAN single point with density of states (4 atoms, 11×11×11 k-mesh, 20×20×20 k-mesh for the density of states, spin-polarised): 37 s on 16 vCPUs (Intel Xeon)."]}}